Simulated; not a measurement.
{"formula": "Sr2CaBN3", "space_group": "P4/mmm", "property": "surface energy and band edges", "of": {"face": "(1 0 1)", "termination": "half a plane of Ca, with Sr at 0.73 Å beneath it as cut"}, "method": {"name": "r²SCAN on a slab", "program": "dft", "known_error": "In our r²SCAN tests on ten faces, ionisation energies were 0.8 eV too low on average and up to 1.7 (MgO and ZnO), and seven faces' affinities 0.4 eV off on average and up to 1.2; the surface energy is untested."}, "notes": ["The band edges given are the crystal's own.", "The surface stress is rough: in our test on one face of a metal, it went from 0.8 to 1.9 N/m with the mesh and the thickness.", "The cut leaves half of one plane on each side, and a face that ends in a whole plane can have very different values.", "The slab is bare and stoichiometric. A learned potential (PET-OMat) chose its cut and starting positions, from which r²SCAN relaxed it, with its middle held. A reconstruction may have been missed.", "The remaining notes are on the crystal's structure and ground state.", "The gap in r²SCAN is typically 20 to 30% too narrow, by our tests."], "caution": "Some of these results are doubtful; see the notes after them.", "structure": {"cell": {"a": 3.716, "c": 8.379}, "sites": [["Sr", "2g", 0, 0, 0.2849], ["Ca", "1c", 0.5, 0.5, 0], ["B", "1d", 0.5, 0.5, 0.5], ["N", "1a", 0, 0, 0], ["N", "2h", 0.5, 0.5, 0.3392]], "relaxed_in": "r²SCAN", "starting_structure": "a calculated one, made by putting other elements into a structure from the Materials Project or the Crystallography Open Database and relaxing it with the learned potential PET-OMat", "slab": {"atoms": 84, "thickness_A": 20.4, "surface_cell": {"a": 3.72, "b": 18.33, "gamma": 90.0}}}, "values": {"surface_energy_J_per_m2": 1.0, "ionisation_energy_eV": 2.29, "electron_affinity_eV": 1.05, "work_function_eV": 2.23, "gap_at_face_eV": 0.0, "tensile_surface_stress_averaged_over_directions_N_per_m": -0.8, "outer_atoms_move_out_from_slab_middle_A": {"Ca": -0.2}}, "ground_state": {"method": "r²SCAN", "program": "dft", "energy_above_hull_meV_per_atom": 18, "magnetic_order": "none"}, "notes_on_the_results": {"notes": ["Those differ slightly, which adds to the error of any difference between the runs, and can by itself fail a check.", "Relaxing moves N atoms by up to 1.1 Å, so the values are of a face that has rearranged, and may no longer end as it was cut.", "The face has states of its own at the Fermi level. Moments or a larger reconstruction could open a gap and lower the energy.", "A calculation of the band edges in HSE06 failed.", "The cut breaks 11.7 Sr–N (2.67 Å) and 8.8 Ca–N (2.63 to 2.84 Å) bonds per nm², for the two new faces together."]}, "run_times": {"this_property": ["The learned potential PET-OMat, first guess at the structure, which DFT may not use (7 atoms): 8 s on 4 vCPUs (AMD EPYC).", "The learned potential PET-OMat, screening and relaxations of candidate slabs, 3 runs (at most 128 atoms): from 96 s (1 face) to 15 min (13 faces) on 16 vCPUs (AMD EPYC), summing to 20 min.", "r²SCAN relaxation in a fixed cell, 7 runs (cell with vacuum): from 14 s (28 atoms, 8 k-points, 5 steps) to 3.2 min (84 atoms, 20 k-points, 12 steps) on 16 vCPUs (AMD EPYC), summing to 6.1 min.", "r²SCAN single point, 5 runs: from 6 s (7 atoms, 120 k-points) to 30 s (42 atoms, 12 k-points, cell with vacuum) on 4 vCPUs (AMD EPYC), summing to 81 s.", "r²SCAN single point, 4 runs: from 12 s (56 atoms, 9 k-points, cell with vacuum) to 42 s (84 atoms, 16 k-points, cell with vacuum) on 16 vCPUs (AMD EPYC), summing to 1.8 min.", "r²SCAN single point with band energies, 2 runs (cell with vacuum): 24 s (42 atoms, 12 k-points, bands at 22 k-points) and 67 s (84 atoms, 16 k-points, bands at 15 k-points) on 16 vCPUs (AMD EPYC).", "r²SCAN single point with band energies, 2 runs (7 atoms, bands at 1 k-point): 5 s (64 k-points) and 7 s (128 k-points) on 4 vCPUs.", "HSE06 single point with band energies (7 atoms, 128 k-points, bands at 1 k-point): 12 s on 16 vCPUs (AMD EPYC).", "HSE06 single point, 2 runs (cell with vacuum): 23 s (28 atoms, 6 k-points) and 93 s (56 atoms, 9 k-points) on 16 vCPUs (AMD EPYC).", "r²SCAN single point, 3 runs (cell with vacuum): from 61 s (56 atoms, 12 k-points) to 3.3 min (84 atoms, 45 k-points) on 16 vCPUs (AMD EPYC), summing to 5.9 min.", "HSE06 single point, unfinished (56 atoms, 12 k-points, cell with vacuum): 5.0 h on 16 vCPUs (AMD EPYC).", "Together these used 90 vCPU-hours.", "These runs were for 3 cuts of its faces together."]}}